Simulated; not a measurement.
{"formula": "ZnO", "space_group": "P6_3mc", "property": "the elastic constants, and the bulk, shear and Young's moduli", "method": {"name": "small strains, starting from the crystal as relaxed in rev-vdW-DF2", "program": "VASP 6.6.1", "run_in": "rev-vdW-DF2", "as_run": ["VASP strained the relaxed crystal, in rev-vdW-DF2."], "in_general": "The cell is strained slightly along each independent direction, its atoms are relaxed, and the elastic constants are read from the stresses, in the ground state's own method and magnetic order. The moduli are Hill's means for a dense polycrystal at 0 K. They say how a perfect crystal gives at first, and nothing of when it yields or breaks. Our DFT code, VASP or ABINIT gives the forces and stresses, and our own scripts fit the constants to them. Outside our DFT code they also relax the atoms, and they correct VASP's stress for its cutoff."}, "notes": ["VASP strained the relaxed crystal, in rev-vdW-DF2."], "structure": {"cell": {"a": 3.255, "c": 5.263}, "sites": [["Zn", "2b", "1/3", "2/3", 0], ["O", "2b", "1/3", "2/3", 0.3785]], "relaxed_in": "rev-vdW-DF2", "starting_structure": "a measured one from the Crystallography Open Database"}, "values": {"bulk_modulus_in_GPa": 136, "shear_modulus_in_GPa": 41, "Young's_modulus_in_GPa": 111}, "notes_on_the_results": {"notes": ["Elastic constants in GPa (atoms relaxed under strains of about 1%, x along a and y in the plane of a and b): C₁₁ = 194, C₁₂ = 115, C₁₃ = 99.4, C₃₃ = 210, C₄₄ = 36.0.", "A polycrystal, by Hill's mean: bulk modulus 136 GPa, shear modulus 40.7 GPa, Young's modulus 111 GPa, Poisson's ratio 0.36."]}, "run_times": {"this_calculation": ["The learned potential PET-OMat, finite-difference Hessian to precondition DFT's relaxation, 4 runs (4 atoms): 9 to 12 s each on 4 vCPUs (AMD EPYC), summing to 40 s.", "VASP, rev-vdW-DF2 relaxation in a fixed cell for the elastic constants, 4 runs (4 atoms, 1,352 k-points): from 49 s (2 steps) to 2.1 min (3 steps) on 16 vCPUs (AMD EPYC), summing to 5.5 min.", "Together these used 91 vCPU-minutes."]}}